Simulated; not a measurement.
{"formula": "Zn5Ga4Al", "space_group": "Pmmn", "property": "orbital make-up of the electronic states", "method": {"name": "r²SCAN, with Löwdin's projections of the states", "program": "our DFT code", "known_error": "In our tests on 61 crystals, our DFT code and VASP agreed within 0.05 eV on a centre and 1 point on a share nine times in ten, but another choice of orbitals often changes a share by 10 to 60% of itself, and typically moves a centre by 0.1 eV, or by 0.3 for an early metal's d and 0.7 for a metal's p."}, "notes": ["Our DFT code projects the states on free atoms' orbitals, made orthogonal by Löwdin's method, and our own script averages over energy, so counts and shares are approximate.", "A shell's centre is the mean energy of the middle 80% of its filled states, over all its element's atoms, and its marks are the means around their 10% and 90% points. Its count includes its share of the bonds, so a formally empty shell has one too.", "In our tests against measurement (in arXiv:1505.05245 and arXiv:2007.11150), r²SCAN put the d states of Zn and Cd 1.6 to 3.2 eV too high.", "Energies are from the Fermi level, and states are counted down to −17 eV. A shell may have gaps between its marks, so its centre is a mean and needn't be a level. Weight in a distant band can pull a mark far out, and the centre too.", "Densities of states are of both spins, and are converged to about 5%, except beside narrow peaks and in dips. Those at the Fermi level are averaged over about 0.1 eV, so beside a steep edge they take in its tail.", "The rest of the states lies in shells that aren't named, such as most elements' outer s, or in no orbital, as between the atoms. Most metals' empty p shells aren't projected on, so their neighbours' counts and shares take in part of that weight."], "values": {"filled_shells": {"Zn 3d": {"electrons_per_atom": 9.9, "centre_eV": -7.98, "lower_mark_eV": -8.4, "upper_mark_eV": -7.5}, "Ga 4s": {"electrons_per_atom": 1.5, "centre_eV": -6.08, "lower_mark_eV": -9.9, "upper_mark_eV": -1.5}, "Ga 4p": {"electrons_per_atom": 2.6, "centre_eV": -3.91, "lower_mark_eV": -8.7, "upper_mark_eV": -0.8}, "Al 3p": {"electrons_per_atom": 2.5, "centre_eV": -4.01, "lower_mark_eV": -8.9, "upper_mark_eV": -0.8}}, "states_at_the_fermi_level_per_eV_per_atom": 0.27, "mean_states_per_eV_per_atom_in_ranges_from_the_fermi_level": {"−1.5 to 0 eV": 0.3, "−0.3 to 0 eV": 0.27, "0 to 0.3 eV": 0.31, "0 to 1.5 eV": 0.33}, "shares_at_the_fermi_level_percent": {"Ga 4p": 42, "Ga 4s": 16, "Al 3p": 9, "Zn 3d": 2, "the rest": 31}, "states_at_the_fermi_level_per_eV_per_atom_of_its_element": {"Zn 3d": 0.012, "Ga 4s": 0.11, "Ga 4p": 0.29, "Al 3p": 0.25}}, "structure": {"origin_choice": 2, "cell": {"a": 7.989, "b": 9.201, "c": 4.512}, "sites": [["Zn", "2a", 0.25, 0.25, 0.233], ["Zn", "8g", 0.081, 0.5076, 0.2494], ["Ga", "4e", 0.25, 0.0945, 0.753], ["Ga", "4f", 0.5664, 0.25, 0.4008], ["Al", "2b", 0.25, 0.75, 0.1005]], "relaxed_in": "r²SCAN", "starting_structure": "a calculated one from the Alexandria database"}, "ground_state": {"method": "r²SCAN", "program": "our DFT code", "energy_above_hull_meV_per_atom": 82, "magnetic_order": "none"}, "notes_on_the_results": {"notes": ["Within 1.5 eV of the Fermi level the density of states, per eV and atom and averaged over about 0.1 eV, is highest (0.38) at +0.60 eV. Within 1.5 eV of the Fermi level it is lowest (0.26) at −0.05 eV."]}, "run_times": {"this_property": ["Our DFT code, r²SCAN single point with density of states (20 atoms, 160 k-points, 945-point k-mesh for the density of states): 46 s on 16 vCPUs (Intel Xeon)."]}}